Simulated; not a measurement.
{"reaction": "[MoO(OH)₃(H₂O)] + C₄H₆O₆ ⇌ [MoO(C₄H₄O₆)(OH)(H₂O)₂] + H₂O", "what": "Exchange of hydroxide, oxide or water for C₄H₆O₆, to give Mo(V) with 1 × L-tartrate, at a net charge of 0", "ligand": {"name": "L-tartrate", "as_a_neutral_molecule": "C₄H₆O₆", "SMILES_without_its_movable_protons,_and_with_its_donors_numbered": "[O-:2]C(=[O:3])[C@H]([O-:1])[C@@H]([O-:6])C([O-:4])=[O:5]"}, "about": "An equilibrium in water at 25 °C and infinite dilution, of the sort that decides what wet etches, cleans and polishes dissolve and keep in solution. A complex here has one central atom, and is given in its lowest form found, with whatever number of bound waters that has. Ions and ligands are crossed to fill series, so many of these species would really precipitate, polymerise or react further, or form too slowly to be seen, and none of that is considered.", "series": ["Exchange of hydroxide, oxide or water for C₄H₆O₆, to give M(V) with 1 × L-tartrate, at a net charge of 0", "Exchange of hydroxide, oxide or water for L, with a charge of 0, to give Mo(V) with 1 × L, at a net charge of 0", "Exchange of hydroxide, oxide or water for C₄H₆O₆, to give Mo(V) with n × L-tartrate, at a net charge of 0", "Exchange of hydroxide, oxide or water for C₄H₆O₆, to give Mo(V) with 1 × L-tartrate, at a net charge of q"], "method": {"solvent": "There are two models of the water, both inside a continuum. The fuller one gives each solute 12 explicit outer waters, beyond any that are bound to its centre. The other has no outer waters. The continuum has no hydrogen bonds, and hydrates small or highly charged ions too weakly, so without outer waters a reaction that neutralises charge is often too favourable by many powers of ten.", "structures": "The learned potential OrbMol-v2, with a cheap continuum and corrections from DFT, searched the number of bound waters, the donors, the protons' places, the shape and the conformation. The lowest forms were then relaxed in B3LYP-D4 by PySCF, in C-PCM water with SMD's radii, with def2-SVP on H to F, def2-TZVP on heavier atoms (less the main groups' f functions), and diffuse functions on N, chalcogens and halogens. They were ranked by their free energy in ωB97M-V, the main method, less 8 kJ/mol for each bound water, which is our estimate of its gain from outer waters. The lowest was given outer waters, as were any close second and any likely form with one or two more bound waters, which may last only among outer ones. The lowest of those was then taken, by that method and the potential's vibrations, or by DFT's own where those were in doubt. It's used in every method. The model with no outer waters uses the form from which that cluster was begun, which needn't be its own lowest. Except under its clusters, a species is described below as it is with no outer waters.", "outer_waters": "The learned potential searched about 250 arrangements of the outer waters on that form, and B3LYP-D4 relaxed the whole of the likeliest cluster in which the solute keeps its protons and ligands. Its vibrations are from one-sided differences of DFT's forces, less the potential's estimate of their anharmonic error. A solute X has the chemical potential of X(H₂O)₁₂, less that of (H₂O)₁₂ at a twelfth of the liquid's concentration. One minimum so stands for the liquid's many arrangements. Bound waters may come off as it relaxes, which leaves more than 12 outer ones, and those further ones are subtracted at water's own chemical potential. The solute's conformation isn't searched again among the waters, so it may keep an inner hydrogen bond that they would really open. A free ligand, or an ion with only water's ligands, usually has the mean of two or three independent searches. Any CCSD(T) value with outer waters is ωB97M-V's, plus what CCSD(T) changes in the reaction without them, in which each proton is for this counted as H₃O⁺ less H₂O. There is none if a species has another form among the waters.", "free_energies": "All methods share the terms for nuclear motion: a rigid rotor with B3LYP-D4's unscaled harmonic vibrations, from differences of its forces, with Grimme's free-rotor entropy for modes under about 100 cm⁻¹. Small imaginary wavenumbers, which waters' nearly free turns often give, count as real. The terms include the spin's multiplicity and the symmetry number, which for a complex and its clusters is that of its donors on the nearest ideal polyhedron, halved if it's chiral and its ligand isn't. A linear complex has the whole molecule's, if that is larger. Other forms, conformers and orbital degeneracy aren't counted. Solutes are at 1 mol/L, and water is the pure liquid.", "stand_ins": "So it searched again, with a closed-shell element standing in for the centre, for the outer waters of [MoO(OH)₃(H₂O)], and for the outer waters of [MoO(C₄H₄O₆)(OH)(H₂O)₂]. DFT relaxed both results with the real element, and the second was taken if it was clearly lower or a new form.", "energies": "Final energies are single points by PySCF, in the def2-TZVPD basis with density fitting, in SMD's continuum of water at 25 °C, with SMD18's radii for Br and I and at least 2 Å for each metal. Elements past Kr have def2's scalar-relativistic core potentials, and there is no other relativity, no spin–orbit coupling and no counterpoise correction. The second continuum is C-PCM, with 1.2 times the van der Waals radii (1.32 Å for H, and at least 2.4 Å for metals) and no surface tensions. The values in a vacuum are on the same structures. There most ions with two or more negative charges don't bind their last electrons, which only the basis holds in. Open shells are unrestricted. Several fillings of the centre's open shell were tried where its levels lie close.", "water": "With outer waters, a water molecule's chemical potential is the step from (H₂O)₁₂ to (H₂O)₁₃, by the means of about 16 searches of each. Without them, it's that of one molecule in the continuum, at 55.34 mol/L.", "properties": "Charges, spins and Wiberg's bond orders are of ωB97M-V's orbitals in SMD, in intrinsic atomic orbitals that are built on the free atoms' Hartree–Fock orbitals. The frontier levels are that calculation's too, where the lowest empty one is often a diffuse state, and the dipole is about the centre of mass.", "tests": "Of 464 species that were searched again with twice the starts, 13 came out over 14 kJ/mol lower with outer waters, which is 2.5 powers of ten in a constant, and 13 as much higher. The largest fall was 25 kJ/mol. Of 925 searches of outer waters on ions that had several, 1 ended over 25 kJ/mol above their middle one, or the lower of two. Such a stray is left out, but wouldn't be noticed in a complex with a ligand, which nearly always has only one. In 189 reactions with no outer waters, ωB97M-V/def2-QZVPPD was 2.9 kJ/mol from the main method on average (4.2% of their free energies' mean size). In 189 reactions with no outer waters, ωB97M-V by Psi4 was 0.9 kJ/mol from the main method on average (1.3% of their free energies' mean size).", "runs": "The runs below include those on rival forms, whose warnings needn't apply to the forms that are used."}, "results": [{"model": "with 12 outer waters", "equation": "[MoO(OH)₃(H₂O)] + C₄H₆O₆ ⇌ [MoO(C₄H₄O₆)(OH)(H₂O)₂] + H₂O", "known_error": "We found too few measured constants of this sort to check it. As a rough guide, this is the check of our binding constants. Against 553 binding constants that were measured, or follow from measured constants, ωB97M-V's values with 12 outer waters were 2.5 powers of ten off on average (50% of their mean size), with a mean error of +1.8.", "scatter": "Independent searches of one solute's outer waters scatter by about 6 kJ/mol, which here is a standard deviation of about 1.4 in the value.", "log₁₀ K of exchange": {"ωB97M-V": 5.1, "PBE0-D3(BJ)": 4.6, "r²SCAN-D4": 4.7}, "agreement": "The 3 methods agree in sign, and span 0.5, or 10% of ωB97M-V's value. They share the structures and the model of the water, whose errors aren't in that spread."}, {"model": "with no outer waters", "equation": "[MoO(OH)₃(H₂O)] + C₄H₆O₆ ⇌ [MoO(C₄H₄O₆)(OH)(H₂O)₂] + H₂O", "known_error": "We found too few measured constants of this sort to check it. As a rough guide, this is the check of our binding constants. Against 553 binding constants that were measured, or follow from measured constants, ωB97M-V's values with no outer waters were 9.3 powers of ten off on average (185% of their mean size), with a mean error of +9.3.", "log₁₀ K of exchange": {"ωB97M-V": 4.0, "PBE0-D3(BJ)": 3.7, "r²SCAN-D4": 4.1, "LC-ωPBE-D3(BJ)": 4.1}, "agreement": "The 4 methods agree in sign, and span 0.4, or 10% of ωB97M-V's value. They share the structures and the model of the water, whose errors aren't in that spread.", "in_another_continuum": {"ωB97M-V in C-PCM": 5.1}}], "free_energy's_parts_kJ_per_mol": {"ωB97M-V energy in a vacuum": -73.8, "ωB97M-V SMD solvation": 24.0, "B3LYP-D4 nuclear motion, with spin and symmetry": 26.9, "total with no outer waters": -23.0, "ωB97M-V change to the model with outer waters": -6.2, "total with 12 outer waters": -29.2}, "species": [{"species": "[MoO(OH)₃(H₂O)]", "spin": "doublet", "spins_tried": ["doublet"], "ωB97M-V_⟨S²⟩": 0.755, "coordination_number": 5, "shape": "distorted trigonal bipyramidal", "opposite_each_other": ["H₂O and OH"], "bonds_to_the_centre": [{"donor": "O", "B3LYP-D4_lengths_Å": [1.694], "ωB97M-V_bond_orders": [1.79]}, {"donor": "OH", "B3LYP-D4_lengths_Å": [1.934, 1.94, 1.941], "ωB97M-V_bond_orders": [0.76, 0.72, 0.72]}, {"donor": "H₂O", "B3LYP-D4_lengths_Å": [2.186], "ωB97M-V_bond_orders": [0.29]}], "ωB97M-V_charges_e": {"Mo": 1.84, "OH, on average": -0.47, "O": -0.63, "H₂O": 0.2}, "ωB97M-V_spin_on_the_centre": 0.99, "most_positive_proton": {"on": "O", "ωB97M-V_charge_e": 0.447, "B3LYP-D4_bond_length_Å": 0.973}, "ωB97M-V_levels_eV": {"highest filled": -9.042, "lowest empty": 0.038}, "ωB97M-V_dipole_D": 5.9, "ωB97M-V_SMD_solvation_energy_kJ_per_mol": -112.2, "B3LYP-D4_zero_point_energy_kJ_per_mol": 178.0, "symmetry_number": 1, "searched": {"relaxations by the learned potential": 264, "constitutions ranked by DFT": 15, "forms that DFT began to relax": 6}, "other_forms": [{"form": "[MoO(OH)₃(H₂O)₂]", "spin": "doublet", "shape": "octahedral", "donors": {"O": 1, "OH": 3, "H₂O": 2}, "free_energy_above_it_with_no_outer_waters_kJ_per_mol": {"ωB97M-V": 12.3, "PBE0-D3(BJ)": 17.5, "r²SCAN-D4": 11.6, "LC-ωPBE-D3(BJ)": 15.5}}], "forms_compared_with_outer_waters": {"about": "Each is from its own search, and as DFT left it. Their free energies are by ωB97M-V and the learned potential's vibrations, and are unsure by about 10 kJ/mol. ", "forms": [{"form": "[MoO(OH)₃(H₂O)]", "spin": "doublet", "shape": "trigonal bipyramidal", "donors": {"OH": 3, "O": 1, "H₂O": 1}, "free_energy_kJ_per_mol": 0}, {"form": "[MoO(OH)₃(H₂O)₂]", "spin": "doublet", "shape": "octahedral", "donors": {"O": 1, "OH": 3, "H₂O": 2}, "free_energy_kJ_per_mol": 7}]}, "its_clusters_with_outer_waters": [{"hydrogen_bonds_given_to_the_outer_waters": 5, "hydrogen_bonds_taken_from_them": 6, "ωB97M-V_charge_on_them_e": 0.0, "B3LYP-D4_bonds_to_the_centre_Å": {"O": [1.686], "OH": [1.956, 1.964, 1.967], "H₂O": [2.107]}, "ωB97M-V_chemical_potential_less_that_with_no_outer_waters_kJ_per_mol": -11.5}, {"hydrogen_bonds_given_to_the_outer_waters": 5, "hydrogen_bonds_taken_from_them": 5, "ωB97M-V_charge_on_them_e": 0.06, "B3LYP-D4_bonds_to_the_centre_Å": {"O": [1.688], "OH": [1.952, 1.966, 1.971], "H₂O": [2.087]}, "ωB97M-V_chemical_potential_less_that_with_no_outer_waters_kJ_per_mol": -6.6}]}, {"species": "C₄H₆O₆", "spin": "singlet", "the_ligands'_movable_protons_are_on": {"carboxyl O": 2, "alcohol O": 2}, "most_positive_proton": {"on": "O", "ωB97M-V_charge_e": 0.438, "B3LYP-D4_bond_length_Å": 0.977}, "ωB97M-V_most_negative_donor's_charge_e": -0.63, "ωB97M-V_levels_eV": {"highest filled": -10.452, "lowest empty": 0.773}, "ωB97M-V_dipole_D": 5.71, "ωB97M-V_SMD_solvation_energy_kJ_per_mol": -78.4, "B3LYP-D4_zero_point_energy_kJ_per_mol": 299.2, "symmetry_number": 1, "searched": {"relaxations by the learned potential": 220, "constitutions ranked by DFT": 1, "forms that DFT began to relax": 5}, "its_clusters_with_outer_waters": [{"hydrogen_bonds_given_to_the_outer_waters": 3, "hydrogen_bonds_taken_from_them": 6, "ωB97M-V_charge_on_them_e": 0.05, "ωB97M-V_chemical_potential_less_that_with_no_outer_waters_kJ_per_mol": 4.9}, {"hydrogen_bonds_given_to_the_outer_waters": 4, "hydrogen_bonds_taken_from_them": 5, "ωB97M-V_charge_on_them_e": 0.13, "ωB97M-V_chemical_potential_less_that_with_no_outer_waters_kJ_per_mol": 5.6}, {"hydrogen_bonds_given_to_the_outer_waters": 3, "hydrogen_bonds_taken_from_them": 4, "ωB97M-V_charge_on_them_e": 0.14, "ωB97M-V_chemical_potential_less_that_with_no_outer_waters_kJ_per_mol": -3.9}]}, {"species": "[MoO(C₄H₄O₆)(OH)(H₂O)₂]", "spin": "doublet", "spins_tried": ["doublet"], "ωB97M-V_⟨S²⟩": 0.756, "coordination_number": 6, "shape": "distorted octahedral", "opposite_each_other": ["H₂O and O", "H₂O and carboxyl O of C₄H₄O₆", "OH and alcohol O of C₄H₄O₆"], "bonds_to_the_centre": [{"donor": "alcohol O of C₄H₄O₆", "B3LYP-D4_lengths_Å": [1.976], "ωB97M-V_bond_orders": [0.65]}, {"donor": "carboxyl O of C₄H₄O₆", "B3LYP-D4_lengths_Å": [2.024], "ωB97M-V_bond_orders": [0.53]}, {"donor": "O", "B3LYP-D4_lengths_Å": [1.685], "ωB97M-V_bond_orders": [1.9]}, {"donor": "OH", "B3LYP-D4_lengths_Å": [1.952], "ωB97M-V_bond_orders": [0.72]}, {"donor": "H₂O", "B3LYP-D4_lengths_Å": [2.193, 2.318], "ωB97M-V_bond_orders": [0.3, 0.2]}], "ωB97M-V_charges_e": {"Mo": 1.79, "C₄H₄O₆": -1.04, "OH": -0.47, "H₂O, on average": 0.14, "O": -0.55}, "ωB97M-V_spin_on_the_centre": 0.97, "the_ligands'_movable_protons_are_on": {"alcohol O": 1, "carboxyl O": 1}, "most_positive_proton": {"on": "O", "ωB97M-V_charge_e": 0.45, "B3LYP-D4_bond_length_Å": 0.973}, "ωB97M-V_levels_eV": {"highest filled": -8.945, "lowest empty": -0.199}, "ωB97M-V_dipole_D": 6.64, "ωB97M-V_SMD_solvation_energy_kJ_per_mol": -135.8, "B3LYP-D4_zero_point_energy_kJ_per_mol": 419.1, "symmetry_number": 1, "searched": {"relaxations by the learned potential": 264, "constitutions ranked by DFT": 32, "forms that DFT began to relax": 9}, "other_forms": [{"form": "[MoO(C₄H₄O₆)(OH)(H₂O)]", "spin": "doublet", "shape": "trigonal bipyramidal", "donors": {"carboxyl O of C₄H₄O₆": 1, "alcohol O of C₄H₄O₆": 1, "O": 1, "H₂O": 1, "OH": 1}, "the_ligands'_movable_protons_are_on": {"alcohol O": 1, "carboxyl O": 1}, "free_energy_above_it_with_no_outer_waters_kJ_per_mol": {"ωB97M-V": -12.3, "PBE0-D3(BJ)": -15.7, "r²SCAN-D4": -9.8, "LC-ωPBE-D3(BJ)": -17.7}}], "B3LYP-D4_harmonic_wavenumbers_cm⁻¹": "33 48 82 95 102 126 146 148 161 188 199 204 215 237 257 264 301 308 327 340 375 385 417 440 512 531 539 552 571 582 593 652 672 686 716 756 765 811 827 865 958 974 1077 1094 1132 1213 1242 1269 1285 1322 1344 1376 1397 1559 1576 1704 1762 3004 3080 3366 3580 3652 3717 3769 3794 3797", "B3LYP-D4_atoms_Å": "Mo 0.000 0.000 0.000; O -0.582 0.242 1.924; C -0.952 1.439 2.309; O -1.312 1.710 3.448; C -0.906 2.485 1.191; O -0.244 1.959 0.081; C -0.315 3.828 1.676; O -1.203 4.490 2.555; C 1.083 3.735 2.302; O 1.282 4.518 3.349; O 1.991 3.042 1.874; H -1.962 2.712 0.944; H -0.194 4.465 0.784; O 0.930 -1.629 0.543; O 1.042 0.010 -1.930; O -1.374 -0.539 -0.814; O 2.136 0.819 0.374; H -1.516 3.843 3.215; H 0.445 4.987 3.559; H 0.701 -2.002 1.409; H 2.000 0.163 -1.853; H 0.925 -0.775 -2.493; H 2.721 0.217 0.860; H 2.097 1.667 0.883", "forms_compared_with_outer_waters": {"about": "Each is from its own search, and as DFT left it. Their free energies are by ωB97M-V and the learned potential's vibrations, and are unsure by about 10 kJ/mol. ", "forms": [{"form": "[MoO(C₄H₄O₆)(OH)(H₂O)₂]", "spin": "doublet", "shape": "octahedral", "donors": {"carboxyl O of C₄H₄O₆": 1, "alcohol O of C₄H₄O₆": 1, "OH": 1, "H₂O": 2, "O": 1}, "the_ligands'_movable_protons_are_on": {"alcohol O": 1, "carboxyl O": 1}, "free_energy_kJ_per_mol": 0}, {"form": "[MoO(C₄H₄O₆)(OH)(H₂O)]", "spin": "doublet", "shape": "octahedral", "donors": {"carboxyl O of C₄H₄O₆": 1, "alcohol O of C₄H₄O₆": 1, "alcohol OH of C₄H₄O₆": 1, "O": 1, "H₂O": 1, "OH": 1}, "the_ligands'_movable_protons_are_on": {"alcohol O, bound to the centre": 1, "carboxyl O": 1}, "free_energy_kJ_per_mol": 6}]}, "its_clusters_with_outer_waters": [{"hydrogen_bonds_given_to_the_outer_waters": 5, "hydrogen_bonds_taken_from_them": 5, "ωB97M-V_charge_on_them_e": 0.21, "B3LYP-D4_bonds_to_the_centre_Å": {"alcohol O of C₄H₄O₆": [2.001], "carboxyl O of C₄H₄O₆": [2.042], "O": [1.684], "OH": [1.956], "H₂O": [2.07, 2.436]}, "ωB97M-V_chemical_potential_less_that_with_no_outer_waters_kJ_per_mol": -22.1}], "the_first_cluster's_B3LYP-D4_atoms_Å": "Mo 0.000 0.000 0.000; O -0.707 0.296 1.893; C -1.066 1.499 2.228; O -1.499 1.785 3.347; C -0.955 2.520 1.092; O -0.148 1.995 0.068; C -0.459 3.898 1.547; O -1.322 4.463 2.527; C 0.976 3.872 2.109; O 1.650 4.986 2.043; O 1.448 2.874 2.648; H -1.993 2.669 0.734; H -0.482 4.565 0.677; O 0.750 -1.713 0.573; O 1.243 -0.003 -1.654; O -1.408 -0.443 -0.810; O 2.056 0.702 1.102; H -1.513 3.768 3.190; H 1.181 5.740 1.494; H 0.639 -1.928 1.528; H 1.139 0.718 -2.355; H 2.226 -0.283 -1.637; H 2.484 0.034 1.697; H 1.836 1.457 1.690; O 1.725 3.492 -1.304; H 2.568 3.062 -1.030; H 1.035 3.036 -0.765; O 3.895 1.945 -0.480; H 4.607 2.337 0.048; H 3.294 1.499 0.170; O -0.839 -0.491 4.928; H -0.373 -0.172 5.716; H -1.092 0.322 4.436; O 1.006 1.931 -3.395; H 1.678 1.879 -4.092; H 1.323 2.630 -2.768; O -0.584 6.799 3.932; H -1.383 7.029 4.429; H -0.831 6.004 3.408; O 1.874 6.216 -1.667; H 1.844 5.238 -1.524; H 2.817 6.435 -1.717; O 3.748 -0.615 -1.643; H 4.078 0.229 -1.269; H 3.765 -1.269 -0.896; O 3.369 -2.428 0.335; H 2.396 -2.238 0.330; H 3.636 -2.064 1.201; O 0.721 -2.138 3.370; H 0.655 -3.024 3.755; H 0.153 -1.553 3.934; O 0.568 8.830 2.468; H -0.081 9.533 2.313; H 0.101 8.165 3.033; O 3.173 -1.093 2.814; H 2.338 -1.503 3.155; H 3.624 -0.715 3.583; O 0.583 6.794 0.652; H 1.098 6.792 -0.192; H 0.680 7.663 1.107"}], "run_times": ["a search by a learned potential (OrbMol-v2, with a cheap continuum), with single points by B3LYP-D4 in C-PCM water in PySCF, 2 runs (3 to 14 atoms): 18 to 127 s each on 8 vCPUs (AMD EPYC).", "relaxation of the likeliest forms by B3LYP-D4 in C-PCM water, in PySCF, 2 runs (14 to 16 atoms): 200 to 350 s each on 8 vCPUs (AMD EPYC).", "a search by a learned potential (OrbMol-v2, with a cheap continuum), with single points and forces by B3LYP-D4 in C-PCM water in PySCF (14 atoms): 196 s on 8 vCPUs (AMD EPYC).", "relaxation of the likeliest forms by B3LYP-D4 in C-PCM water, in PySCF (3 atoms): 17 s on 4 vCPUs (AMD EPYC).", "vibrations by B3LYP-D4 in C-PCM water, in PySCF, 2 runs (3 to 11 atoms): 5 to 342 s each on 4 vCPUs (AMD EPYC).", "def2-TZVPD single points in PySCF, in four functionals in SMD water, and in ωB97M-V also in C-PCM and a vacuum, 10 runs (3 to 21 atoms): 11 to 1,395 s each on 4 vCPUs (AMD EPYC).", "vibrations by B3LYP-D4 in C-PCM water, in PySCF, 4 runs (14 to 24 atoms): 182 to 1,780 s each on 16 vCPUs (AMD EPYC, Intel Xeon).", "a search of outer waters by a learned potential (OrbMol-v2, with a cheap continuum), 9 runs (47 to 60 atoms): 547 to 1,851 s each on 32 vCPUs (AMD EPYC, Intel Xeon).", "relaxation with outer waters by B3LYP-D4 in C-PCM water, in PySCF, 11 runs (47 to 52 atoms): 500 to 1,419 s each on 16 vCPUs (AMD EPYC, Intel Xeon).", "a search of outer waters by a learned potential (OrbMol-v2, with a cheap continuum), with a closed-shell stand-in for the centre, 6 runs (47 to 60 atoms): 567 to 1,839 s each on 32 vCPUs (AMD EPYC, Intel Xeon).", "def2-TZVPD single points in PySCF, in three functionals in SMD water, 7 runs (47 to 52 atoms): 936 to 1,502 s each on 16 vCPUs (AMD EPYC, Intel Xeon).", "vibrations with outer waters by B3LYP-D4 in C-PCM water, in PySCF, 15 runs (47 to 60 atoms): 1,365 to 5,200 s each on 32 vCPUs (AMD EPYC, Intel Xeon).", "a search by a learned potential (OrbMol-v2, with a cheap continuum), with single points by B3LYP-D4 in C-PCM water in PySCF (16 atoms): 230 s on 16 vCPUs (AMD EPYC).", "a search by a learned potential (OrbMol-v2, with a cheap continuum), with single points and forces by B3LYP-D4 in C-PCM water in PySCF (27 atoms): 2,424 s on 16 vCPUs (AMD EPYC).", "relaxation of the likeliest forms by B3LYP-D4 in C-PCM water, in PySCF (27 atoms): 3,060 s on 16 vCPUs (Intel Xeon).", "def2-TZVPD single points in PySCF, in four functionals in SMD water, and in ωB97M-V also in C-PCM and a vacuum, 3 runs (24 to 27 atoms): 1,016 to 1,990 s each on 8 vCPUs (AMD EPYC, Intel Xeon).", "relaxation with outer waters by B3LYP-D4 in C-PCM water, in PySCF, 4 runs (57 to 60 atoms): 1,720 to 2,771 s each on 32 vCPUs (AMD EPYC, Intel Xeon).", "def2-TZVPD single points in PySCF, in three functionals in SMD water, 2 runs (57 to 60 atoms): 1,865 to 2,046 s each on 32 vCPUs (AMD EPYC, Intel Xeon)."]}